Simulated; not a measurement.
{"title": "Diffusion of Ti through OsAl, by Al vacancies", "series": ["Guests in OsAl, on the Al site", "Ti in intermetallic compounds, on a host atom's site"], "method": "Plane-wave PAW DFT in our DFT code, in a neutral periodic cell of the ideal crystal, of fixed size, at 0 K, with no zero-point energy or spin–orbit coupling. The learned potentials PET-MAD-S 1.6 and PET-OMat-S 1.0 proposed starting structures, and give none of the values. r²SCAN relaxed them with quicker settings: a 2×2×2 k-mesh, a smearing of 0.2 eV, coarser grids, larger cores for a host's late metals, and plane waves that fade out around 390 eV. r²SCAN's energies are single points at those structures, on a 5×5×5 mesh (interpolated from a coarser one) with that cutoff at 570 eV and a search for lower electronic and magnetic states, and are extrapolated from a smearing of 0.1 eV to none. PBEsol, RPBE and optB86b-vdW gave single points on the coarse mesh, with spin only where r²SCAN has moments and with those structures stretched to each one's own lattice, and take r²SCAN's correction for the mesh.", "search": "As the barrier was high, each potential led a search of its own. In the one that is kept, the potential found 11 forms and tried 58 paths between them. Over both, r²SCAN made 32 relaxations, screened the saddles that could matter by single points, and made 6 climbing-image elastic bands, from bent starts. No saddle's vibrations were calculated. The search allows one vacancy, within 5.4 Å of the guest, and at most one host atom on a wrong site, so it leaves out clusters of vacancies. This is diffusion through the perfect lattice, while in a real film grain boundaries are often much faster.", "definitions": "The migration barrier is the highest saddle of the lowest path found on which the guest can travel without end, over the defect's lowest form. The pair has to travel as a whole, so the vacancy must also get round the guest, or leave it and come back. A binding energy is positive where the two attract. The activation energies are the highest saddle over the lone guest on its site, with and without the cost of making the vacancy, and hold at low temperature while few guests are paired. But where a vacancy costs less than the binding energy, most guests on these sites are paired in equilibrium, so the one with equilibrium vacancies counts from the pair, and equals the migration barrier. Clusters aren't allowed for. A guest that prefers another sort of site has to pay that difference too. A removed host atom goes to a reservoir at either of two limits. Each is where the host meets that pure element (hexagonal close-packed Os; face-centred cubic Al) or, if that comes first, where the other element's vacancies cost nothing. Each method has its own limits, which are named as in r²SCAN. These are outer bounds, which ignore antisites, the host's other compounds and any that the guest would form. A relaxation volume is by how much the defect would swell a free crystal, and directions are on the conventional cell's three axes.", "known_errors": "Against measurements, the main method's activation energies with equilibrium vacancies, taken at a pure element's chemical potential or midway between the two and not at these records' narrower limits, were 51% off on average (2.25 eV, and at worst 101% too high, for Mo in MoSi₂) for 10 cases in TiC, ZrC, NbC, NiAl, MoSi₂, TiSi₂, CoSi₂ and TiN, and 9 were too high. That misses our mark for the values. The other functionals erred alike. The cell's size and the search's limits explain a part. The rest, which wasn't tested, is probably that real samples are off stoichiometry, and diffuse by clusters of defects or along boundaries. So diffusion in a real film may be many decades faster. The barrier wasn't checked apart from the other terms. In tests, a final mesh 1.6 times as dense moved 9 barriers by 0.01 eV on average (0.4% of their size, and 0.03 eV at most), and 21 vacancies' formation energies by 0.03 eV on average (1.4% of their size, and 0.13 eV at most). Cells of twice the size moved 14 barriers by 0.09 eV on average (3.0% of their size, and 0.39 eV at most), and 12 vacancies' formation energies by 0.07 eV on average (2.3% of their size, and 0.29 eV at most). VASP in our DFT code's place moved 7 barriers by 0.01 eV on average (0.3% of their size, and 0.02 eV at most), and 4 vacancies' formation energies by 0.01 eV on average (0.3% of their size, and 0.02 eV at most). The search can miss a lower path or form. Of 53 routes that a test searched again, twice as hard and with other potentials, 4 ended with a saddle or a resting form over 0.1 eV lower, and 2 with one that much higher, by up to 23% of the barrier. Binding energies are less sure in proportion. The denser mesh moved 7 of them by 0.03 eV on average (9% of their size, and 0.06 eV at most), and the larger cells moved 10 by 0.04 eV (10%, and 0.14 eV at most).", "host": {"name": "OsAl", "structure": "CsCl type", "space_group": "Pm-3m (221)", "r²SCAN lattice constants, Å": [2.998, 2.998, 2.998], "r²SCAN bulk modulus, GPa": 253, "supercell": "108 sites, at least 12.72 Å from their images", "formation energy, eV per atom": {"r²SCAN": -0.44, "PBEsol": -0.35, "RPBE": -0.36, "optB86b-vdW": -0.37}, "r²SCAN mean Bader charges, e": {"Os": -2.29, "Al": 2.29}, "r²SCAN chemical potentials, in eV from the pure elements'": {"Os-rich": {"Os": 0.0, "Al": -0.89}, "Al-rich": {"Os": -0.89, "Al": 0.0}}}, "values": {"migration barrier, eV": {"r²SCAN": 4.58, "PBEsol": 4.37, "RPBE": 4.08, "optB86b-vdW": 4.18}, "vacancy's formation energy, eV": {"against pure Al": {"r²SCAN": 3.09, "PBEsol": 3.01, "RPBE": 2.78, "optB86b-vdW": 2.98}, "Os-rich": {"r²SCAN": 2.2, "PBEsol": 2.31, "RPBE": 2.06, "optB86b-vdW": 2.25}, "Al-rich": {"r²SCAN": 3.09, "PBEsol": 3.01, "RPBE": 2.78, "optB86b-vdW": 2.98}}, "activation energy with equilibrium vacancies, eV": {"Os-rich": {"r²SCAN": 6.8, "PBEsol": 6.7, "RPBE": 6.16, "optB86b-vdW": 6.44}, "Al-rich": {"r²SCAN": 7.69, "PBEsol": 7.41, "RPBE": 6.89, "optB86b-vdW": 7.18}}, "the lone vacancy": "It rebuilds itself, which gains 1.41 eV in r²SCAN with the quicker settings. Empty or shared site: Os. An atom of Os stands on a site of Al.", "binding energy of the lowest pair, eV": {"r²SCAN": -0.03, "PBEsol": -0.03, "RPBE": -0.03, "optB86b-vdW": -0.02}, "activation energy at a fixed concentration of vacancies, eV": {"r²SCAN": 4.6, "PBEsol": 4.39, "RPBE": 4.11, "optB86b-vdW": 4.2}, "the path's highest hop that moves the guest": {"in which": "the guest moves 2.93 Å", "its top over the lowest pair, eV": {"r²SCAN": 4.58, "PBEsol": 4.37, "RPBE": 4.08, "optB86b-vdW": 4.18}}, "directions": "That barrier is for travel in all three dimensions.", "agreement": "r²SCAN, PBEsol, RPBE and optB86b-vdW put the migration barrier from 4.08 to 4.58 eV, a spread of 11% of r²SCAN's value."}, "rates": {"about": "Each is log₁₀ of a rate in s⁻¹, as ν exp(−E/kT) with that functional's energy. ν is 6.1 THz, the frequency in a sine-shaped well of the limiting hop's r²SCAN height, length and mass. That leaves out the entropy and the number of equivalent hops, which can add two or more decades, and an error of 0.1 eV is 0.75 decades at 400 °C.", "one pair's passages over the highest saddle": {"100 °C": {"r²SCAN": -49.0, "PBEsol": -46.2, "RPBE": -42.3, "optB86b-vdW": -43.6}, "400 °C": {"r²SCAN": -21.5, "PBEsol": -19.9, "RPBE": -17.7, "optB86b-vdW": -18.5}, "800 °C": {"r²SCAN": -8.7, "PBEsol": -7.7, "RPBE": -6.4, "optB86b-vdW": -6.8}}}, "the lowest form, in r²SCAN": {"form": "The guest is on a site of Al, 0.04 Å from its centre. Empty or shared site: Os (5.0 Å from the guest). An atom of Os (3.2 Å from the guest) stands on a site of Al.", "guest's nearest atoms' distances, Å": {"Os": [2.6, 2.6, 2.61, 2.61, 2.61, 2.61, 2.65, 2.65, 3.19], "Al": [2.96, 2.99, 3.0, 3.0, 3.0]}, "guest's Bader charge, e": 1.55, "guest's Bader volume, Å³": 8.1, "guest's moment, μB": 0.0, "relaxation volume, Å³": 1.6, "atoms around the guest (x y z from it, Å)": "Os 1.52 1.46 -1.52; Os 1.52 1.48 1.51; Os -1.51 1.48 1.52; Os -1.51 1.48 -1.52; Os 1.44 -1.62 -1.45; Os -1.48 -1.56 1.49; Os 1.53 -1.55 1.51; Os -1.51 -1.54 -1.53; Al 0.01 2.96 0.00; Al 0.02 -0.03 2.99; Al 0.00 -0.04 -3.00; Al 3.00 -0.04 0.00; Al -3.00 -0.03 -0.01; Os -0.15 -3.19 0.14"}, "the highest saddle, in r²SCAN": {"on a hop in which": "the guest moves 2.93 Å", "guest's nearest atoms' distances, Å": {"Os": [2.41, 2.41, 2.41, 2.41]}, "guest's Bader charge, e": 1.45, "guest's Bader volume, Å³": 9.7, "guest's moment, μB": 0.0, "relaxation volume, Å³": 2.6, "atoms around the guest (x y z from it, Å)": "Os 1.69 0.00 -1.71; Os 1.69 0.00 1.72; Os -1.72 0.00 -1.69; Os -1.71 0.00 1.70; Al 3.03 -1.49 0.01; Al 3.03 1.49 0.01; Al -0.02 -1.49 -3.05; Al -0.02 1.49 -3.05; Al -3.06 1.49 0.01; Al -3.06 -1.49 0.01; Al -0.02 -1.49 3.06; Al -0.02 1.49 3.07; Os 1.41 2.87 -1.43; Os 1.41 -2.87 -1.43"}, "path": {"about": "Energies here are r²SCAN's with the quicker settings, over form A, which is the lowest with the final ones. These hops can be repeated without end, and each round advances the guest by 1.73 Å along [1 1 1] on average.", "forms": {"A": {"energy, eV": 0.0, "form": "The guest is on a site of Al, 0.04 Å from its centre. Empty or shared site: Os (5.0 Å from the guest). An atom of Os (3.2 Å from the guest) stands on a site of Al."}, "B": {"energy, eV": 1.49, "form": "The guest is on a site of Al, 0.04 Å from its centre. Empty site: Al (3.0 Å from the guest)."}, "C": {"energy, eV": 1.37, "form": "The guest is on a site of Al, 0.04 Å from its centre. Empty site: Al (4.2 Å from the guest)."}}, "hops": [{"from": "A", "to": "B", "in which": "an atom of Os moves 2.21 Å", "top, eV": 2.23}, {"from": "B", "to": "C", "in which": "an atom of Al moves 3.07 Å", "top, eV": 4.09}, {"from": "C", "to": "B", "in which": "an atom of Al moves 3.07 Å", "top, eV": 4.09}, {"from": "B", "to": "B", "in which": "the guest moves 2.93 Å", "top, eV": 4.68}, {"from": "B", "to": "A", "in which": "an atom of Os moves 2.21 Å", "top, eV": 2.23}]}, "run_times": ["r²SCAN relaxation of the perfect supercell, in our DFT code (108 atoms): 31 s on 16 vCPUs (AMD EPYC).", "r²SCAN single points at the full cutoff, on the fine mesh with a search for lower electronic states, and on the coarse mesh, in our DFT code, 6 runs (107 to 108 atoms): 37 to 50 s each on one H100.", "single points in PBEsol, RPBE, optB86b-vdW, in our DFT code, 4 runs (107 to 108 atoms): 10 to 21 s each on one H100.", "relaxations of a reference crystal or molecule in each functional, in our DFT code, 8 runs (1 to 2 atoms): 6 to 20 s each on 8 vCPUs (AMD EPYC).", "a search for forms and paths with the learned potential PET-MAD-S 1.6, which only proposes structures (107 atoms): 821 s on 8 vCPUs (Intel Xeon).", "a stretch of the search for the lowest path, which is many r²SCAN relaxations and elastic bands, in our DFT code, 2 runs (107 atoms): 85 to 91 s each on one H100.", "a search for forms and paths with the learned potential PET-OMat-S 1.0, which only proposes structures (107 atoms): 714 s on 8 vCPUs (Intel Xeon).", "a search for single sites' forms with the learned potential PET-MAD-S 1.6, which only proposes structures, 2 runs (107 to 108 atoms): 87 to 162 s each on 4 vCPUs (AMD EPYC, Intel Xeon).", "r²SCAN relaxations of one site, in our DFT code, 2 runs (107 to 108 atoms): 82 to 131 s each on 8 vCPUs (AMD EPYC, AMD EPYC 9755)."]}